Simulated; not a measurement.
{"formula": "Cs2Pb3F8", "space_group": "C2/m", "property": "band gap", "method": {"name": "HSE06, without phonons or spin–orbit coupling, but for the values that name the coupling", "program": "dft", "known_error": "In our tests on ten halides of Tl or Pb, HSE06 without spin–orbit coupling missed the measured gap by 0.3 eV on average, either way."}, "notes": ["HSE06's band edges were sought on its k-mesh, at points where the ground state's bands lie at or near their edges, and where its own levels pointed to a narrower gap. So a place that symmetry doesn't fix is usually taken from those bands, and is only rough.", "The change that spin–orbit coupling makes to the gap is from HSE06 made self-consistent with it.", "In our tests on five halides of Tl or Pb, HSE06's gap with the coupling was 0.4 to 1.0 eV narrower than the measured one.", "Coordinates of k are in the reciprocal axes of the conventional cell."], "structure": {"cell": {"a": 13.886, "b": 7.781, "c": 6.537, "beta": 111.18}, "sites": [["Cs", "4i", 0.2817, 0, 0.8393], ["Pb", "2a", 0, 0, 0], ["Pb", "4h", 0, 0.2589, 0.5], ["F", "4i", 0.0932, 0, 0.4055], ["F", "4i", 0.4008, 0, 0.5409], ["F", "8j", 0.1017, 0.2129, 0.8878]], "relaxed_in": "r²SCAN", "starting_structure": "a calculated one from the Alexandria database"}, "values": {"band_gap_eV": 4.47, "gap_type": "indirect", "valence_top_at": "zone-boundary point k = (0.5, 0.5, 0)", "conduction_bottom_at": "zone-boundary point k = (1, 0, 0)", "least_direct_gap_eV": 4.6, "least_direct_gap_at": "near k = (1, 0.07, 0)", "band_gap_with_spin_orbit_eV": 4.22, "least_direct_gap_with_spin_orbit_eV": 4.35}, "ground_state": {"method": "r²SCAN", "program": "dft", "energy_above_hull_meV_per_atom": 76, "band_gap_eV": 3.66, "band_gap_with_spin_orbit_eV": 3.4, "magnetic_order": "none"}, "run_times": {"this_property": ["HSE06 single point with band energies, 2 runs (13 atoms): 13 s (16 k-points, bands at 3 k-points) and 25 s (24 k-points, bands at 5 k-points) on 16 vCPUs (Intel Xeon).", "HSE06+SOC single point with band energies (13 atoms, 16 k-points, bands at 3 k-points): 45 s on 16 vCPUs (AMD EPYC).", "Together these used 22 vCPU-minutes."]}}